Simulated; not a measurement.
{"formula": "Ti2TaC2", "space_group": "C2/c", "property": "relaxed structure and formation energy", "method": {"name": "r²SCAN", "program": "dft", "known_error": "On alloys and other crystals with few anions or none in our tests, it missed measured formation enthalpies by 0.05 eV per atom and volumes by 1.5% on average. Its competing phases and elements may have used one too. Put on one zero, their energies agreed within 0.13 meV per atom in nine of ten, but about one magnetic run in fifty ended in another state."}, "notes": ["A learned potential took the relaxation's first steps, and DFT finished it. No distortion of lower symmetry was looked for, except any that an order of spins or orbitals brings, so the crystal may be unstable against one.", "The values with spin–orbit coupling rest on a further run, with no atom moved. All the others leave it out.", "The hull is built from a list of measured and predicted phases of these elements, in the same method. Most of those were relaxed by a learned potential and then loosely by DFT, which in a few left the potential's cell as it was.", "In our tests the cohesive energies of 22 transition metals missed by 0.4 eV per atom on average, and a compound carries its elements' errors in proportion.", "The states at the Fermi level are averaged over about 0.1 eV.", "A label such as Ti1 counts that element's sites, in the structure's order.", "The formation energy is relative to ω-Ti (lower in r²SCAN than its usual form), bcc Ta and graphite.", "Our list of phases has no other structure of this formula, so none was compared."], "values": {"formation_energy_eV_per_atom": -0.807, "energy_above_hull_meV_per_atom": 71, "cohesive_energy_eV_per_atom": 7.32, "band_gap_eV": 0.0, "states_at_fermi_level_per_eV_per_atom": 0.4, "unenhanced_sommerfeld_coefficient_mJ_per_K2_per_mol_of_atoms": 0.95, "density_g_per_cm3": 8.02, "volume_Å3_per_atom": 12.46, "magnetic_order": "none", "formation_energy_with_spin_orbit_eV_per_atom": -0.806, "band_gap_with_spin_orbit_eV": 0.0, "states_at_fermi_level_with_spin_orbit_per_eV_per_atom": 0.41, "dimensions_of_bonding": 3, "is_polar": false, "nearest_neighbours_Å": {"Ta–C": 2.11, "Ti–C": 2.11}, "neighbours": {"Ti1": "4 C (2 at 2.11 and 2 at 2.16 Å), 7 Ti at 2.94 to 3.15 Å and 5 Ta (2 at 2.95, 2 at 3.11 and 1 at 3.35 Å)", "Ti2": "4 C (2 at 2.16 and 2 at 2.19 Å), 7 Ti at 2.94 to 3.15 Å and 5 Ta (1 at 2.97, 2 at 3.13 and 2 at 3.16 Å)", "Ta": "4 C (2 at 2.11 and 2 at 2.18 Å), 10 Ti at 2.95 to 3.35 Å and 2 Ta at 2.96 Å", "C": "2 Ta at 2.11 and 2.18 Å and 4 Ti (1 at 2.11, 2 at 2.16 and 1 at 2.19 Å)"}, "lowest_mixture_of_other_formulas": [{"formula": "Ti3C2", "space_group": "Fddd", "share_of_atoms": 0.5, "formation_energy_eV_per_atom": -0.903, "structure_is_from": "Alexandria"}, {"formula": "TiTa2C2", "space_group": "R-3m", "share_of_atoms": 0.5, "formation_energy_eV_per_atom": -0.853, "structure_is_from": "our own calculations"}], "energy_above_that_mixture_meV_per_atom": 71}, "structure": {"cell": {"a": 5.321, "b": 9.258, "c": 5.337, "beta": 108.61}, "sites": [["Ti", "4e", 0, 0.0693, 0.25], ["Ti", "4e", 0, 0.7522, 0.25], ["Ta", "4e", 0, 0.4308, 0.25], ["C", "8f", 0.2484, 0.0855, 0.0015]], "relaxed_in": "r²SCAN", "before_relaxation": {"source": "a calculated one from the Alexandria database", "space_group": "C2/c", "cell": {"a": 5.346, "b": 9.251, "c": 5.366, "beta": 108.76}, "sites": [["Ti", "4e", 0, 0.0699, 0.25], ["Ti", "4e", 0, 0.7521, 0.25], ["Ta", "4e", 0, 0.4297, 0.25], ["C", "8f", 0.2483, 0.0852, 0.0016]]}}, "notes_on_the_results": {"notes": ["No lower state came from starting with parallel spins."]}, "run_times": {"relaxation_and_ground_state": ["The learned potential PET-MAD, first guess at the structure, which DFT may not use (10 atoms): 14 s on 4 vCPUs (AMD EPYC).", "r²SCAN single point, 2 runs (10 atoms): 11 s (294 k-points, light settings) and 12 s (80 k-points, spin-polarised) on 4 vCPUs (AMD EPYC).", "r²SCAN single point, 3 runs (10 atoms): from 5 s to 10 s (both of those: 294 k-points, spin-polarised, light settings) on 16 vCPUs (AMD EPYC), summing to 25 s.", "r²SCAN relaxation (10 atoms, 288 k-points, 6 steps): 13 s on 16 vCPUs (AMD EPYC).", "r²SCAN single point with band energies (10 atoms, 360 k-points, bands at 498 k-points): 12 s on 16 vCPUs (AMD EPYC).", "r²SCAN single point with density of states (10 atoms, 180 k-points, 1,440-point k-mesh for the density of states): 8 s on 16 vCPUs (AMD EPYC).", "r²SCAN+SOC single point with density of states (10 atoms, 180 k-points, 1,440-point k-mesh for the density of states): 33 s on 16 vCPUs (AMD EPYC).", "Together these used 27 vCPU-minutes."]}}